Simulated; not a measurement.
{"formula": "Sr5Ti5O13", "space_group": "P-1", "property": "effective masses", "method": {"name": "r²SCAN+U without spin–orbit coupling or phonons, as the bare bands' conductivity masses, averaged over each edge's carriers at 300 K", "program": "The DFT code and BoltzTraP2 26.3.1", "known_error": "We have no test on magnets, whose masses depend strongly on the functional and the U."}, "notes": ["A carrier's mass is the harmonic mean over directions.", "The distance to the next band is the least at one k-point, among the states within 0.1 eV of the edge.", "The moments are held in their order, which a real crystal may have lost at 300 K. Another order, even of nearly the same energy, can halve or double a heavy mass.", "Values are capped at 50 mₑ. A heavier mass is only rough, and the interpolation's noise can make it far too light.", "These masses can depend strongly on the U, and with the same U two codes differed by a quarter in one of our tests. Real carriers in such a crystal may hop as small polarons, which are left out.", "The remaining notes are on the crystal's structure and ground state.", "r²SCAN+U can choose the wrong magnetic order, or give one to a crystal that really has none.", "A U can give moments to a compound with one d electron that really has none, as it does the metal SrVO₃, and VO₂, whose ions really pair."], "caution": "Some of these results are doubtful; see the notes after them.", "values": {"electron_mass_mₑ": 1.2, "electron_masses_by_direction_mₑ": {"at 29° from [110]": 0.7, "at 16° from [011]": 1.2, "at 17° from [1−11]": 4.0}, "electron_density_of_states_mass_mₑ": 1.6, "effective_density_of_conduction_states_at_300_K_per_cm3": 5.3e+19, "distance_to_the_next_conduction_band_of_its_spin_eV": 0.03, "hole_mass_mₑ": 1.1, "hole_masses_by_direction_mₑ": {"along [1−11]": 0.57, "along [1−1−1]": 1.1, "at 26° from [110]": "over 50"}, "hole_density_of_states_mass_mₑ": 2.5, "effective_density_of_valence_states_at_300_K_per_cm3": 9.9e+19, "distance_to_the_next_valence_band_of_its_spin_eV": 0.41}, "structure": {"cell": {"a": 5.581, "b": 6.809, "c": 8.735, "alpha": 76.15, "beta": 71.01, "gamma": 90.85}, "sites": [["Sr", "1a", 0, 0, 0], ["Sr", "2i", 0.2012, 0.8026, 0.6022], ["Sr", "2i", 0.4007, 0.5832, 0.1992], ["Ti", "1c", 0, 0.5, 0], ["Ti", "2i", 0.207, 0.2916, 0.6072], ["Ti", "2i", 0.3953, 0.0988, 0.1952], ["O", "1h", 0.5, 0.5, 0.5], ["O", "2i", 0.0959, 0.4356, 0.7808], ["O", "2i", 0.1243, 0.8724, 0.2913], ["O", "2i", 0.1952, 0.289, 0.0804], ["O", "2i", 0.2679, 0.2133, 0.4014], ["O", "2i", 0.3035, 0.7034, 0.9163], ["O", "2i", 0.38, 0.0973, 0.7026]], "relaxed_in": "r²SCAN+U (U = 1.4 eV on Ti)", "starting_structure": "a calculated one from the Materials Project"}, "ground_state": {"method": "r²SCAN+U", "program": "dft", "energy_above_hull_meV_per_atom": 62, "magnetic_order": "antiferromagnetic"}, "notes_on_the_results": {"notes": ["Holes: 0.57 mₑ along [1−11], 1.14 along [1−1−1] and 1400 at 26° from [110], with a harmonic mean of 1.14. Their density-of-states mass, with all bands and valleys, is 2.50 mₑ. At the edge's own wavevector, the next band of its spin lies 0.55 eV lower. Among the states within 0.1 eV of the edge, that vertical distance falls to about 0.41 eV.", "The gap of these bands, 0.25 eV, is well under HSE06's, 0.73, but HSE06 can overstate the gaps of such compounds, so either may be the nearer.", "The real crystal may be a metal, without these band edges.", "The magnetic cell is twice as large as the crystal's primitive cell. That folds the bands, so the next band can be the same one, brought from another wavevector.", "The remaining notes are on the crystal's structure and ground state.", "The lowest calculated mixture of competing phases rests on the fitted energy of Ti, with which that metal's compounds are usually off by 0.1 eV for each of its atoms, and seldom by over 0.3. Alloys and other metal-rich compounds of Ti are left out in r²SCAN+U, and one of them might lower the mixture."]}, "run_times": {"this_property": ["r²SCAN+U single point with band energies, 6 runs (46 atoms, 72 k-points, spin-polarised): from 53 s (bands at 1 k-point) to 4.4 min (bands at 320 k-points) on 16 vCPUs (AMD EPYC), summing to 17 min.", "BoltzTraP2, band interpolation and Boltzmann transport (46 atoms, 12 bands, 571 irreducible k-points): 9 s on 4 vCPUs (AMD EPYC).", "Together these used 4.6 vCPU-hours."]}}